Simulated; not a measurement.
{"formula": "Pr3RuO7", "space_group": "Amm2", "property": "surface energy and band edges", "of": {"face": "(1 0 0)", "terminations": ["2 O, with PrRu at 0.29 Å beneath it as cut", "Pr2O3, with 2 O at 1.59 Å beneath it as cut"]}, "method": {"name": "r²SCAN on a slab", "program": "our DFT code", "known_error": "Magnets with a gap are untested, and on ten faces of other crystals ionisation energies were on average 0.8 eV too low in r²SCAN and 0.4 eV off in HSE06, and up to 1.7 and 1.1 too low."}, "notes": ["The slab was started in the crystal's magnetic order, and no other was tried at the face.", "The band edges are the crystal's own, and leave out the face's states in the gap, which either side may hold.", "The moments are sizes, for each element's outermost atoms, however deep those lie. Each is within a sphere whose radius is about 0.4 of its atom's shortest bond, so a change in that bond at the face changes the value by that alone.", "The cut breaks 14.4 Pr–O (2.42 to 2.53 Å) and 2.4 Ru–O (1.98 Å) bonds per nm², for the two new faces together.", "The slab's two sides differ, so its energy and stress are their means, and any pair of numbers is in the order of the terminations.", "The slab's atoms weren't shaken in DFT, so any distortion that orders the orbitals at the face may have been missed. In our tests with a U on six faces whose ions have a choice of orbitals, shaking lowered two surface energies, by 12 and 23%.", "The band edges leave out the 4f levels of Pr, which may really lie in the gap and set the ionisation energy or the affinity.", "The slab is bare and stoichiometric. A learned potential (PET-OMat) chose its cut and starting positions, from which r²SCAN relaxed it, with its middle held. A reconstruction may have been missed.", "The remaining notes are on the crystal's structure and ground state.", "Pr is calculated as trivalent, with its 4f electrons held in the core, so their moment and levels are left out. Its PAW file is pslibrary's, regenerated with an added f projector that was set by agreement with VASP.", "Pr's filled 4f level can really lie above the anions' bands, and narrow the gap greatly.", "r²SCAN can choose the wrong magnetic order, or give one to a crystal that really has none."], "caution": "The crystal's structure or ground state is in some doubt; see the notes after the results.", "structure": {"cell": {"a": 7.563, "b": 11.047, "c": 7.537}, "sites": [["Pr", "4c", 0.2476, 0, 0], ["Pr", "4d", 0, 0.2177, 0.3402], ["Pr", "4e", 0.5, 0.2241, 0.7189], ["Ru", "4c", 0.2515, 0, 0.533], ["O", "2a", 0, 0, 0.4578], ["O", "2b", 0.5, 0, 0.6184], ["O", "4d", 0, 0.1329, 0.058], ["O", "4e", 0.5, 0.1306, 0], ["O", "8f", 0.2107, 0.124, 0.7196], ["O", "8f", 0.2938, 0.1259, 0.3618]], "relaxed_in": "r²SCAN", "starting_structure": "a measured one from the Crystallography Open Database", "slab": {"atoms": 132, "thickness_A": 22.7, "surface_cell": {"a": 6.69, "b": 12.58, "gamma": 98.3}}}, "values": {"mean_surface_energy_J_per_m2": 1.23, "ionisation_energy_eV": [5.42, 4.15], "electron_affinity_eV": [4.18, 2.91], "filled_surface_states_above_valence_top_eV": 0.74, "mean_tensile_surface_stress_averaged_over_directions_N_per_m": 0.2, "outer_atoms_move_out_from_slab_middle_A": [{"O": {"least": -0.14, "greatest": 0.04}}, {"Pr": -0.19, "O": -0.04}], "moment_within_spheres_of_topmost_atoms_μB": [{"Ru": 1.41}, {"Ru": 1.53}], "their_moment_within_spheres_in_the_crystal_μB": [{"Ru": 1.53}, {"Ru": 1.53}]}, "ground_state": {"method": "r²SCAN", "program": "our DFT code", "energy_above_hull_meV_per_atom": 0, "magnetic_order_without_4f_moments": "antiferromagnetic"}, "notes_on_the_results": {"notes": ["A calculation of the band edges in HSE06 failed.", "The remaining notes are on the crystal's structure and ground state.", "The crystal's relaxation began in space group Cmcm with 22 atoms in the primitive cell, and didn't keep that symmetry.", "The pattern of the opposed spins is in doubt, since the order that was lowest in rougher runs seems to lack a change of structure by which the ground state gained.", "Without a U, the gap in r²SCAN of a compound with moments on an open d shell can be several times too narrow.", "The ground state leaves out spin–orbit coupling, which is strong on Ru, and can change or remove the moments, and with them the order and any gap."]}, "run_times": {"this_property": ["The learned potential PET-OMat, first guess at the structure, which DFT may not use (44 atoms): 14 s on 4 vCPUs (AMD EPYC).", "The learned potential PET-OMat, screening and relaxations of candidate slabs, 5 runs: from 89 s (at most 96 atoms, 1 face) to 9.8 min (at most 200 atoms, 8 faces) on 16 vCPUs, summing to 19 min.", "Our DFT code, r²SCAN single point, 22 runs (spin-polarised): from 31 s (44 atoms, 16 k-points) to 23 min (264 atoms, 6 k-points, cell with vacuum) on 16 vCPUs, summing to 2.2 h.", "Our DFT code, r²SCAN single point, 8 runs (spin-polarised): from 5.3 min (44 atoms, 378 k-points) to 84 min (264 atoms, 20 k-points, cell with vacuum) on 32 vCPUs, summing to 4.3 h.", "Our DFT code, r²SCAN relaxation in a fixed cell, 6 runs (spin-polarised, cell with vacuum): from 3.1 min (88 atoms, 6 k-points, 8 steps) to 11 min (176 atoms, 4 k-points, 10 steps) on 16 vCPUs (AMD EPYC), summing to 42 min.", "Our DFT code, r²SCAN relaxation in a fixed cell, 4 runs (spin-polarised, cell with vacuum): from 10 min (132 atoms, 24 k-points, 9 steps) to 73 min (264 atoms, 9 k-points, 8 steps) on 32 vCPUs, summing to 1.9 h.", "Our DFT code, r²SCAN single point with band energies, 2 runs (spin-polarised): 25 s (44 atoms, 12 k-points, bands at 1 k-point) and 8.2 min (132 atoms, 15 k-points, bands at 17 k-points, cell with vacuum) on 16 vCPUs (AMD EPYC).", "Our DFT code, r²SCAN single point with band energies, 3 runs (spin-polarised, cell with vacuum): from 28 min (264 atoms, 6 k-points, bands at 14 k-points) to 66 min (264 atoms, 20 k-points, bands at 14 k-points) on 32 vCPUs (Intel Xeon), summing to 2.1 h.", "Our DFT code, HSE06 single point with band energies (44 atoms, 12 k-points, bands at 3 k-points, spin-polarised): 9.3 min on 32 vCPUs (AMD EPYC).", "Our DFT code, HSE06 single point, unfinished (88 atoms, 6 k-points, spin-polarised, cell with vacuum): 8.3 h on 32 vCPUs (AMD EPYC).", "Together these used 591 vCPU-hours.", "These runs were for 7 cuts of its faces together."]}}